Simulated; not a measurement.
{"formula": "WMo2Te4Se2", "space_group": "P3m1", "property": "electric field gradients and quadrupole couplings", "method": {"name": "r²SCAN+rVV10", "program": "dft", "known_error": "In our tests on 74 crystals, 83 quadrupole couplings of various elements lay typically 10% from the measured ones, and within 25% four times in five, though small ones can be far off."}, "notes": ["The gradients are for atoms at rest. Vzz is the tensor's principal value of largest size. A coupling is the size of eQVzz/h, for the isotope's tabulated quadrupole moment Q (Stone, IAEA, INDC(NDS)-0833, 2021). A site's number counts its element's sites in the structure's order.", "Spin–orbit coupling is left out, which can move the gradients at and beside W and Te. In our tests it moved some heavy elements' by next to nothing, and Bi's in Bi₂Se₃ by over half.", "We haven't compared a gradient at W with measurement, so the known error doesn't cover it.", "The remaining notes are on the crystal's structure and ground state.", "With spin–orbit coupling a gap in r²SCAN+rVV10 is usually too narrow, so it needn't be nearer the real one than the gap without."], "caution": "The crystal's structure or ground state is in some doubt; see the notes after the results.", "structure": {"cell": {"a": 3.457, "c": 21.42}, "sites": [["W", "1a", 0, 0, 0], ["Mo", "1b", "1/3", "2/3", 0.3167], ["Mo", "1b", "1/3", "2/3", 0.6646], ["Te", "1a", 0, 0, 0.5794], ["Te", "1a", 0, 0, 0.7499], ["Te", "1b", "1/3", "2/3", 0.0855], ["Te", "1b", "1/3", "2/3", 0.9144], ["Se", "1a", 0, 0, 0.2415], ["Se", "1a", 0, 0, 0.3919]], "relaxed_in": "r²SCAN+rVV10", "starting_structure": "a calculated one from the Alexandria database"}, "values": {"sites": {"W": {"Vzz_1e21_V_per_m2": -16.4, "asymmetry": 0.0}, "Mo1": {"Vzz_1e21_V_per_m2": -8.88, "asymmetry": 0.0, "Vzz_axis": "along c", "isotope": "95Mo", "quadrupole_coupling_size_MHz": 4.73, "highest_NQR_line_MHz": 1.42}, "Mo2": {"Vzz_1e21_V_per_m2": -5.39, "asymmetry": 0.0, "Vzz_axis": "along c", "isotope": "95Mo", "quadrupole_coupling_size_MHz": 2.87, "highest_NQR_line_MHz": 0.86}, "Te1": {"Vzz_1e21_V_per_m2": -20.3, "asymmetry": 0.0}, "Te2": {"Vzz_1e21_V_per_m2": -19.4, "asymmetry": 0.0}, "Te3": {"Vzz_1e21_V_per_m2": -15.8, "asymmetry": 0.0}, "Te4": {"Vzz_1e21_V_per_m2": -15.5, "asymmetry": 0.0}, "Se1": {"Vzz_1e21_V_per_m2": -11.3, "asymmetry": 0.0}, "Se2": {"Vzz_1e21_V_per_m2": -12.0, "asymmetry": 0.0}}}, "ground_state": {"method": "r²SCAN+rVV10", "program": "dft", "energy_above_hull_meV_per_atom": 65, "magnetic_order": "none"}, "notes_on_the_results": {"notes": ["By Löwdin's projections, Mo1's d orbitals hold 5.17 electrons, and dxy + dx²−y² − (dxz + dyz)/2 − dz² is −0.04, with z along the axis of Vzz; Mo2's d orbitals hold 5.49 electrons, and dxy + dx²−y² − (dxz + dyz)/2 − dz² is +0.03, with z along the axis of Vzz. These counts move charge from anions to cations, so they compare only between sites with like neighbours, and to about 0.03 electron. A positive imbalance makes Vzz more positive, but uneven p orbitals, which aren't counted, often outweigh it.", "The remaining notes are on the crystal's structure and ground state.", "Another structure of this formula, one from the Materials Project in space group P3m1 too but with its atoms arranged differently, lies 24 meV per atom below the crystal.", "In r²SCAN+rVV10, a gap as narrow as this crystal's is often half the real one, or less."]}, "run_times": {"this_property": ["r²SCAN+rVV10 single point with electric field gradients (9 atoms, 225 k-points): 39 s on 4 vCPUs (Intel Xeon).", "r²SCAN+rVV10 single point (9 atoms, 225 k-points): 45 s on 4 vCPUs (Intel Xeon).", "Together these used 5.6 vCPU-minutes."]}}